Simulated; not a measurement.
{"material": "amorphous Si₀.₇Al₀.₃O₁.₃₅N₀.₃₄ on GaN", "family": "amorphous insulators on GaN and silicon carbide", "design": {"channel": "GaN", "host": "Si", "guest": "Al", "share": 0.3, "nitrogen": 0.2}, "what": "one periodic stack of amorphous Si₀.₇Al₀.₃O₁.₃₅N₀.₃₄ and GaN(0001), with two interfaces", "formula": "Al14Ga120H18N138O69Si33", "method": "Quenched from the melt with the learned potential PET-MAD, and partly relaxed in r²SCAN with the channel's inner planes held. The barriers use this stack's line-up, HSE06 edges for the channel, and dielectric-dependent PBE0 edges for the vibrating glass. The channel is two mirrored halves, whose backs are capped with hydrogen and face each other across a gap.", "check_against_measurements": {"summary": "Barriers for holes were compared with 18 photoemission values from three groups, mostly of simple oxides on GaN. A change of insulator within one group's values was 0.63 eV off, against 1.03 eV for predicting no change, but among the metal oxides alone it was hardly better than predicting no change. Barriers for electrons failed the same check (1.6 eV off, no better than no change), and oxynitrides, the interface's own dipole and the other properties are unchecked.", "properties": {"barrier for holes": {"bar": "missed, with an error in a change of 0.63 eV, where 0.5 was allowed and predicting no change gives 1.03", "least_change_taken_as_resolved": "0.65 eV"}}, "failed": {"barrier for electrons": "an error in a change of 1.63 eV, against a bar of 0.50 and 1.60 for predicting no change"}}, "known_limit": "Against 12 measured cases on GaN and SiC, ten of this method's conduction edges were within about 0.8 eV, as often high as low. MgO's was about 3 eV too low, and that of an oxide of Al and Ti 1.5 eV too high. So a change in the barrier for electrons between insulators was no better than predicting none.", "caveats": ["By our own rule, a cell is partly crystallised if its cations' strongest Bragg peak is over half a perfect crystal's. Glassy ones have 0.15 to 0.4 of it, and some lie between.", "The hybrid's gaps of these glasses can miss those of real films by about 2 eV either way. Silica's is 9.9 eV against a measured 8.9 (Afanas'ev and Stesmans, 2000), and MgO's barriers on GaN are 2.3 eV for holes and 0.1 for electrons, against a measured 1.2 and 2.8 (Supardan and colleagues, 2019)."], "against_photoemission": "This very pair wasn't compared. In the check's SiO₂ on GaN, the barrier for holes is within 0.1 eV of the median of 2 series of measurements (whose values span 1.2 eV). Nitrogen moves the valence edge, and this design may miss by another amount.", "quench_ps": 13.8, "partly_crystallised": false, "strongest_bragg_peak_of_the_cations": 0.238, "barriers_ev": {"electrons": 2.776, "holes": 1.341}, "r2scan_gap_at_one_k_point_ev": 0.721, "largest_force_left_ev_angstrom": 0.07, "structure_from_learned_potential": {"lattice_angstrom": [[9.567, 5.524, 0.0], [-9.567, 5.524, 0.0], [0.0, 0.0, 48.119]], "sites_fractional": [["Ga", 0.0101, 0.5112, 0.5845], ["Ga", 0.1737, 0.8512, 0.5852], ["Ga", 0.9821, 0.9802, 0.5873], ["Ga", 0.1595, 0.3309, 0.5817], ["Ga", 0.328, 0.6698, 0.5769], ["Ga", 0.3354, 0.171, 0.5834], ["Ga", 0.5017, 0.5061, 0.58], ["Ga", 0.6647, 0.8385, 0.5782], ["Ga", 0.4995, 0.0042, 0.5806], ["Ga", 0.6666, 0.3361, 0.5756], ["Ga", 0.8292, 0.672, 0.5851], ["Ga", 0.8303, 0.1652, 0.5819], ["N", 0.1679, 0.681, 0.5692], ["N", 0.3375, 0.0102, 0.5684], ["N", 0.1599, 0.1618, 0.5746], ["N", 0.3267, 0.4991, 0.5705], ["N", 0.4961, 0.835, 0.568], ["N", 0.4983, 0.3363, 0.5685], ["N", 0.6674, 0.6724, 0.5679], ["N", 0.8358, 0.0016, 0.5689], ["N", 0.6678, 0.1703, 0.5681], ["N", 0.8362, 0.5056, 0.5732], ["N", 0.9992, 0.8295, 0.5703], ["N", 0.9973, 0.3366, 0.5712], ["Ga", 0.1656, 0.6696, 0.5283], ["Ga", 0.3329, 0.0003, 0.5284], ["Ga", 0.165, 0.1642, 0.5296], ["Ga", 0.3325, 0.4993, 0.5278], ["Ga", 0.5002, 0.8343, 0.5271], ["Ga", 0.4982, 0.3326, 0.5275], ["Ga", 0.6682, 0.6677, 0.5278], ["Ga", 0.8355, 0.0004, 0.5284], ["Ga", 0.6668, 0.1656, 0.5274], ["Ga", 0.8359, 0.5035, 0.5288], ["Ga", 0.0005, 0.8332, 0.5298], ["Ga", 0.9991, 0.3338, 0.529], ["N", 0.0, 0.5, 0.5158], ["N", 0.1667, 0.8333, 0.5158], ["N", 0.0, 0.0, 0.5158], ["N", 0.1667, 0.3333, 0.5158], ["N", 0.3333, 0.6667, 0.5158], ["N", 0.3333, 0.1667, 0.5158], ["N", 0.5, 0.5, 0.5158], ["N", 0.6667, 0.8333, 0.5158], ["N", 0.5, 0.0, 0.5158], ["N", 0.6667, 0.3333, 0.5158], ["N", 0.8333, 0.6667, 0.5158], ["N", 0.8333, 0.1667, 0.5158], ["Ga", 0.0, 0.5, 0.4751], ["Ga", 0.1667, 0.8333, 0.4751], ["Ga", 0.0, 0.0, 0.4751], ["Ga", 0.1667, 0.3333, 0.4751], ["Ga", 0.3333, 0.6667, 0.4751], ["Ga", 0.3333, 0.1667, 0.4751], ["Ga", 0.5, 0.5, 0.4751], ["Ga", 0.6667, 0.8333, 0.4751], ["Ga", 0.5, 0.0, 0.4751], ["Ga", 0.6667, 0.3333, 0.4751], ["Ga", 0.8333, 0.6667, 0.4751], ["Ga", 0.8333, 0.1667, 0.4751], ["N", 0.1667, 0.6667, 0.4618], ["N", 0.3333, 1.0, 0.4618], ["N", 0.1667, 0.1667, 0.4618], ["N", 0.3333, 0.5, 0.4618], ["N", 0.5, 0.8333, 0.4618], ["N", 0.5, 0.3333, 0.4618], ["N", 0.6667, 0.6667, 0.4618], ["N", 0.8333, 1.0, 0.4618], ["N", 0.6667, 0.1667, 0.4618], ["N", 0.8333, 0.5, 0.4618], ["N", 0.0, 0.8333, 0.4618], ["N", 1.0, 0.3333, 0.4618], ["Ga", 0.1667, 0.6667, 0.4212], ["Ga", 0.3333, 1.0, 0.4212], ["Ga", 0.1667, 0.1667, 0.4212], ["Ga", 0.3333, 0.5, 0.4212], ["Ga", 0.5, 0.8333, 0.4212], ["Ga", 0.5, 0.3333, 0.4212], ["Ga", 0.6667, 0.6667, 0.4212], ["Ga", 0.8333, 1.0, 0.4212], ["Ga", 0.6667, 0.1667, 0.4212], ["Ga", 0.8333, 0.5, 0.4212], ["Ga", 0.0, 0.8333, 0.4212], ["Ga", 1.0, 0.3333, 0.4212], ["N", 0.0, 0.5, 0.4079], ["N", 0.1667, 0.8333, 0.4079], ["N", 0.0, 0.0, 0.4079], ["N", 0.1667, 0.3333, 0.4079], ["N", 0.3333, 0.6667, 0.4079], ["N", 0.3333, 0.1667, 0.4079], ["N", 0.5, 0.5, 0.4079], ["N", 0.6667, 0.8333, 0.4079], ["N", 0.5, 0.0, 0.4079], ["N", 0.6667, 0.3333, 0.4079], ["N", 0.8333, 0.6667, 0.4079], ["N", 0.8333, 0.1667, 0.4079], ["Ga", 0.0, 0.5, 0.3672], ["Ga", 0.1667, 0.8333, 0.3672], ["Ga", 0.0, 0.0, 0.3672], ["Ga", 0.1667, 0.3333, 0.3672], ["Ga", 0.3333, 0.6667, 0.3672], ["Ga", 0.3333, 0.1667, 0.3672], ["Ga", 0.5, 0.5, 0.3672], ["Ga", 0.6667, 0.8333, 0.3672], ["Ga", 0.5, 0.0, 0.3672], ["Ga", 0.6667, 0.3333, 0.3672], ["Ga", 0.8333, 0.6667, 0.3672], ["Ga", 0.8333, 0.1667, 0.3672], ["N", 0.1667, 0.6667, 0.3539], ["N", 0.3333, 1.0, 0.3539], ["N", 0.1667, 0.1667, 0.3539], ["N", 0.3333, 0.5, 0.3539], ["N", 0.5, 0.8333, 0.3539], ["N", 0.5, 0.3333, 0.3539], ["N", 0.6667, 0.6667, 0.3539], ["N", 0.8333, 1.0, 0.3539], ["N", 0.6667, 0.1667, 0.3539], ["N", 0.8333, 0.5, 0.3539], ["N", 0.0, 0.8333, 0.3539], ["N", 1.0, 0.3333, 0.3539], ["H", 0.3333, 1.0, 0.3327], ["H", 0.1667, 0.1667, 0.3327], ["H", 0.3333, 0.5, 0.3327], ["H", 0.5, 0.8333, 0.3327], ["H", 0.6667, 0.6667, 0.3327], ["H", 0.6667, 0.1667, 0.3327], ["H", 0.8333, 0.5, 0.3327], ["H", 0.0, 0.8333, 0.3327], ["H", 1.0, 0.3333, 0.3327], ["Ga", 0.0064, 0.5033, 0.9974], ["Ga", 0.1691, 0.8333, 0.9998], ["Ga", 0.0021, 0.0007, 0.0004], ["Ga", 0.1725, 0.338, 0.0012], ["Ga", 0.3315, 0.6639, 0.0003], ["Ga", 0.3523, 0.1635, 0.9934], ["Ga", 0.5073, 0.5011, 0.0006], ["Ga", 0.6666, 0.8271, 0.0011], ["Ga", 0.5101, 1.0, 0.9991], ["Ga", 0.6748, 0.3382, 0.0008], ["Ga", 0.8384, 0.6658, 0.0032], ["Ga", 0.8376, 0.1725, 0.0012], ["N", 0.1688, 0.6679, 0.0135], ["N", 0.3399, 0.9987, 0.0115], ["N", 0.1761, 0.1661, 0.0091], ["N", 0.3428, 0.5038, 0.0139], ["N", 0.5012, 0.8314, 0.0138], ["N", 0.5023, 0.3318, 0.0125], ["N", 0.6714, 0.664, 0.0152], ["N", 0.8359, 0.0001, 0.0125], ["N", 0.6687, 0.1684, 0.0139], ["N", 0.842, 0.502, 0.0149], ["N", 0.0038, 0.8379, 0.014], ["N", 0.0046, 0.3373, 0.0137], ["Ga", 0.1661, 0.6662, 0.0537], ["Ga", 0.3347, 0.0007, 0.0527], ["Ga", 0.1693, 0.1668, 0.0526], ["Ga", 0.3355, 0.5016, 0.0542], ["Ga", 0.4996, 0.8333, 0.0539], ["Ga", 0.4999, 0.3325, 0.0532], ["Ga", 0.6667, 0.6658, 0.0549], ["Ga", 0.8335, 0.9999, 0.0538], ["Ga", 0.6663, 0.1667, 0.0541], ["Ga", 0.8349, 0.4997, 0.0544], ["Ga", 0.0007, 0.8339, 0.0545], ["Ga", 0.0003, 0.335, 0.0539], ["N", 0.0, 0.5, 0.0673], ["N", 0.1667, 0.8333, 0.0673], ["N", 0.0, 0.0, 0.0673], ["N", 0.1667, 0.3333, 0.0673], ["N", 0.3333, 0.6667, 0.0673], ["N", 0.3333, 0.1667, 0.0673], ["N", 0.5, 0.5, 0.0673], ["N", 0.6667, 0.8333, 0.0673], ["N", 0.5, 0.0, 0.0673], ["N", 0.6667, 0.3333, 0.0673], ["N", 0.8333, 0.6667, 0.0673], ["N", 0.8333, 0.1667, 0.0673], ["Ga", 0.0, 0.5, 0.1079], ["Ga", 0.1667, 0.8333, 0.1079], ["Ga", 0.0, 0.0, 0.1079], ["Ga", 0.1667, 0.3333, 0.1079], ["Ga", 0.3333, 0.6667, 0.1079], ["Ga", 0.3333, 0.1667, 0.1079], ["Ga", 0.5, 0.5, 0.1079], ["Ga", 0.6667, 0.8333, 0.1079], ["Ga", 0.5, 0.0, 0.1079], ["Ga", 0.6667, 0.3333, 0.1079], ["Ga", 0.8333, 0.6667, 0.1079], ["Ga", 0.8333, 0.1667, 0.1079], ["N", 0.1667, 0.6667, 0.1213], ["N", 0.3333, 1.0, 0.1213], ["N", 0.1667, 0.1667, 0.1213], ["N", 0.3333, 0.5, 0.1213], ["N", 0.5, 0.8333, 0.1213], ["N", 0.5, 0.3333, 0.1213], ["N", 0.6667, 0.6667, 0.1213], ["N", 0.8333, 1.0, 0.1213], ["N", 0.6667, 0.1667, 0.1213], ["N", 0.8333, 0.5, 0.1213], ["N", 0.0, 0.8333, 0.1213], ["N", 1.0, 0.3333, 0.1213], ["Ga", 0.1667, 0.6667, 0.1619], ["Ga", 0.3333, 1.0, 0.1619], ["Ga", 0.1667, 0.1667, 0.1619], ["Ga", 0.3333, 0.5, 0.1619], ["Ga", 0.5, 0.8333, 0.1619], ["Ga", 0.5, 0.3333, 0.1619], ["Ga", 0.6667, 0.6667, 0.1619], ["Ga", 0.8333, 1.0, 0.1619], ["Ga", 0.6667, 0.1667, 0.1619], ["Ga", 0.8333, 0.5, 0.1619], ["Ga", 0.0, 0.8333, 0.1619], ["Ga", 1.0, 0.3333, 0.1619], ["N", 0.0, 0.5, 0.1752], ["N", 0.1667, 0.8333, 0.1752], ["N", 0.0, 0.0, 0.1752], ["N", 0.1667, 0.3333, 0.1752], ["N", 0.3333, 0.6667, 0.1752], ["N", 0.3333, 0.1667, 0.1752], ["N", 0.5, 0.5, 0.1752], ["N", 0.6667, 0.8333, 0.1752], ["N", 0.5, 0.0, 0.1752], ["N", 0.6667, 0.3333, 0.1752], ["N", 0.8333, 0.6667, 0.1752], ["N", 0.8333, 0.1667, 0.1752], ["Ga", 0.0, 0.5, 0.2159], ["Ga", 0.1667, 0.8333, 0.2159], ["Ga", 0.0, 0.0, 0.2159], ["Ga", 0.1667, 0.3333, 0.2159], ["Ga", 0.3333, 0.6667, 0.2159], ["Ga", 0.3333, 0.1667, 0.2159], ["Ga", 0.5, 0.5, 0.2159], ["Ga", 0.6667, 0.8333, 0.2159], ["Ga", 0.5, 0.0, 0.2159], ["Ga", 0.6667, 0.3333, 0.2159], ["Ga", 0.8333, 0.6667, 0.2159], ["Ga", 0.8333, 0.1667, 0.2159], ["N", 0.1667, 0.6667, 0.2292], ["N", 0.3333, 1.0, 0.2292], ["N", 0.1667, 0.1667, 0.2292], ["N", 0.3333, 0.5, 0.2292], ["N", 0.5, 0.8333, 0.2292], ["N", 0.5, 0.3333, 0.2292], ["N", 0.6667, 0.6667, 0.2292], ["N", 0.8333, 1.0, 0.2292], ["N", 0.6667, 0.1667, 0.2292], ["N", 0.8333, 0.5, 0.2292], ["N", 0.0, 0.8333, 0.2292], ["N", 1.0, 0.3333, 0.2292], ["H", 0.3333, 1.0, 0.2504], ["H", 0.1667, 0.1667, 0.2504], ["H", 0.3333, 0.5, 0.2504], ["H", 0.5, 0.8333, 0.2504], ["H", 0.6667, 0.6667, 0.2504], ["H", 0.6667, 0.1667, 0.2504], ["H", 0.8333, 0.5, 0.2504], ["H", 0.0, 0.8333, 0.2504], ["H", 1.0, 0.3333, 0.2504], ["Si", 0.8732, 0.3094, 0.8127], ["Si", 0.0321, 0.1106, 0.7192], ["Al", 0.1675, 0.6154, 0.9371], ["O", 0.4517, 0.6624, 0.8443], ["N", 0.1125, 0.5374, 0.6771], ["O", 0.6663, 0.9985, 0.6644], ["O", 0.9108, 0.5133, 0.7133], ["O", 0.8302, 0.6254, 0.8701], ["O", 0.8123, 0.6993, 0.6858], ["O", 0.9877, 0.0082, 0.8963], ["N", 0.7717, 0.9952, 0.9237], ["N", 0.3456, 0.5683, 0.7009], ["N", 0.4064, 0.1389, 0.8251], ["Al", 0.9691, 0.5984, 0.8001], ["Al", 0.8457, 0.4827, 0.859], ["Al", 0.4898, 0.8044, 0.9506], ["Si", 0.5095, 0.3478, 0.8773], ["O", 0.2903, 0.4309, 0.8184], ["O", 0.9727, 0.6113, 0.7652], ["O", 0.0984, 0.2237, 0.7867], ["Si", 0.827, 0.9221, 0.8182], ["N", 0.5037, 0.0045, 0.6199], ["Si", 0.4884, 0.3853, 0.6398], ["O", 0.6583, 0.8558, 0.8207], ["Si", 0.7117, 0.0917, 0.9424], ["O", 0.716, 0.3795, 0.9642], ["O", 0.999, 0.2491, 0.8832], ["O", 0.0694, 0.8654, 0.671], ["Si", 0.1419, 0.2867, 0.8206], ["O", 0.3695, 0.3268, 0.7273], ["O", 0.9863, 0.7818, 0.9154], ["O", 0.5483, 0.5021, 0.9602], ["O", 0.6825, 0.8407, 0.8731], ["O", 0.8839, 0.5067, 0.6574], ["Al", 0.5873, 0.1996, 0.8359], ["Si", 0.6464, 0.9942, 0.6318], ["Si", 0.4108, 0.5671, 0.6694], ["O", 0.1194, 0.3481, 0.639], ["O", 0.8186, 0.521, 0.9178], ["O", 0.9796, 0.4729, 0.8758], ["O", 0.8742, 0.9607, 0.7857], ["Si", 0.6756, 0.6634, 0.9507], ["N", 0.6232, 0.7695, 0.9643], ["O", 0.9681, 0.9498, 0.9532], ["O", 0.6488, 0.1727, 0.9242], ["O", 0.0996, 0.556, 0.6181], ["Si", 0.2746, 0.1196, 0.85], ["O", 0.1378, 0.8497, 0.9626], ["O", 0.6301, 0.8324, 0.619], ["O", 0.1408, 0.1089, 0.6466], ["O", 0.0127, 0.7824, 0.7236], ["Al", 0.0038, 0.1121, 0.8674], ["Si", 0.6376, 0.6927, 0.6314], ["O", 0.1313, 0.2433, 0.6983], ["N", 0.166, 0.1845, 0.8433], ["O", 0.3977, 0.1505, 0.7672], ["N", 0.9261, 0.8828, 0.6246], ["O", 0.3062, 0.0241, 0.7156], ["O", 0.3664, 0.392, 0.6611], ["N", 0.2175, 0.9436, 0.6214], ["O", 0.6219, 0.4278, 0.6581], ["O", 0.0134, 0.316, 0.8263], ["Si", 0.8347, 0.6611, 0.9025], ["O", 0.1707, 0.6607, 0.7282], ["O", 0.3409, 0.8176, 0.6906], ["N", 0.7122, 0.706, 0.9159], ["O", 0.5596, 0.0663, 0.7084], ["O", 0.0842, 0.7383, 0.8187], ["O", 0.9438, 0.9664, 0.7027], ["Si", 0.4838, 0.0882, 0.9374], ["Si", 0.2451, 0.6523, 0.6997], ["Si", 0.3999, 0.9847, 0.6969], ["O", 0.5558, 0.3888, 0.9081], ["O", 0.9069, 0.8304, 0.8256], ["Si", 0.9349, 0.4558, 0.6839], ["O", 0.889, 0.0478, 0.8397], ["Si", 0.0801, 0.4147, 0.8845], ["O", 0.8323, 0.1833, 0.9639], ["O", 0.6412, 0.3386, 0.8599], ["N", 0.152, 0.9865, 0.7967], ["Al", 0.0479, 0.0414, 0.7773], ["O", 0.0458, 0.1917, 0.9377], ["N", 0.8357, 0.67, 0.9624], ["O", 0.7171, 0.1806, 0.8205], ["O", 0.7876, 0.1134, 0.6178], ["O", 0.3294, 0.6023, 0.6448], ["O", 0.1323, 0.4485, 0.9184], ["Si", 0.3857, 0.0444, 0.634], ["N", 0.5406, 0.9893, 0.9592], ["O", 0.1664, 0.9514, 0.8523], ["Al", 0.7849, 0.5841, 0.6593], ["Si", 0.8466, 0.5119, 0.9505], ["N", 0.8649, 0.4531, 0.8212], ["Al", 0.704, 0.128, 0.6883], ["Al", 0.1719, 0.2594, 0.6618], ["O", 0.1558, 0.4052, 0.7467], ["Si", 0.945, 0.0394, 0.9263], ["N", 0.8117, 0.7249, 0.6246], ["Al", 0.4572, 0.3447, 0.9383], ["Si", 0.085, 0.9444, 0.6417], ["Si", 0.3589, 0.4999, 0.8491], ["Al", 0.2745, 0.4075, 0.7223], ["O", 0.3764, 0.1884, 0.8762], ["O", 0.193, 0.4128, 0.967], ["O", 0.3179, 0.6906, 0.9612], ["O", 0.3118, 0.3505, 0.926], ["O", 0.3956, 0.9915, 0.9119], ["Si", 0.324, 0.0847, 0.7953], ["O", 0.8518, 0.2855, 0.686], ["O", 0.234, 0.7109, 0.9069], ["Si", 0.9567, 0.8255, 0.6964], ["N", 0.421, 0.1798, 0.9557], ["Si", 0.0245, 0.2838, 0.7626], ["Si", 0.5678, 0.8221, 0.8497], ["Si", 0.0158, 0.6423, 0.7335], ["Al", 0.3206, 0.1584, 0.736], ["Si", 0.1556, 0.5103, 0.6443], ["N", 0.5331, 0.5252, 0.6179], ["O", 0.2296, 0.4744, 0.8685], ["O", 0.4615, 0.4425, 0.8597], ["Si", 0.994, 0.8149, 0.9483], ["O", 0.483, 0.8973, 0.8617], ["N", 0.0075, 0.5456, 0.959], ["Si", 0.1752, 0.3466, 0.937], ["O", 0.4059, 0.0591, 0.6667], ["O", 0.4233, 0.2241, 0.6239], ["O", 0.9122, 0.3094, 0.7788], ["O", 0.9433, 0.1574, 0.7392], ["O", 0.5107, 0.8002, 0.9137], ["Si", 0.6739, 0.8363, 0.9065], ["Si", 0.0705, 0.872, 0.8252], ["O", 0.1277, 0.0867, 0.7428], ["O", 0.5765, 0.67, 0.6631], ["Al", 0.387, 0.8485, 0.8948]]}, "structure_after_r2scan": {"lattice_angstrom": [[9.567, 5.524, 0.0], [-9.567, 5.524, 0.0], [0.0, 0.0, 48.119]], "sites_fractional": [["Ga", 0.0034, 0.5071, 0.5843], ["Ga", 0.1696, 0.8466, 0.5855], ["Ga", 0.9776, 0.9756, 0.5879], ["Ga", 0.157, 0.328, 0.5814], ["Ga", 0.3285, 0.6685, 0.5779], ["Ga", 0.3361, 0.172, 0.5828], ["Ga", 0.4992, 0.4982, 0.5802], ["Ga", 0.6621, 0.8346, 0.5788], ["Ga", 0.5002, 0.0065, 0.581], ["Ga", 0.6722, 0.335, 0.5913], ["Ga", 0.825, 0.6632, 0.585], ["Ga", 0.8233, 0.161, 0.5825], ["N", 0.1678, 0.6779, 0.5698], ["N", 0.3333, 0.0064, 0.5689], ["N", 0.1556, 0.1574, 0.5748], ["N", 0.3246, 0.4972, 0.5704], ["N", 0.4952, 0.8336, 0.5683], ["N", 0.4943, 0.333, 0.5687], ["N", 0.6639, 0.6687, 0.5683], ["N", 0.8329, 0.9975, 0.5693], ["N", 0.6658, 0.1675, 0.5684], ["N", 0.838, 0.5055, 0.5712], ["N", 0.9962, 0.8274, 0.5706], ["N", 0.9943, 0.3323, 0.5712], ["Ga", 0.1647, 0.6687, 0.529], ["Ga", 0.3332, 0.0006, 0.5289], ["Ga", 0.1653, 0.1639, 0.5301], ["Ga", 0.333, 0.4989, 0.5284], ["Ga", 0.5002, 0.8349, 0.5277], ["Ga", 0.501, 0.3321, 0.5293], ["Ga", 0.6679, 0.6668, 0.5283], ["Ga", 0.8349, 0.0007, 0.529], ["Ga", 0.6667, 0.1685, 0.5292], ["Ga", 0.8325, 0.5001, 0.5306], ["Ga", 0.9991, 0.8316, 0.5302], ["Ga", 0.9978, 0.3333, 0.5294], ["N", 0.0, 0.5, 0.5158], ["N", 0.1667, 0.8333, 0.5158], ["N", 0.0, 0.0, 0.5158], ["N", 0.1667, 0.3333, 0.5158], ["N", 0.3333, 0.6667, 0.5158], ["N", 0.3333, 0.1667, 0.5158], ["N", 0.5, 0.5, 0.5158], ["N", 0.6667, 0.8333, 0.5158], ["N", 0.5, 0.0, 0.5158], ["N", 0.6667, 0.3333, 0.5158], ["N", 0.8333, 0.6667, 0.5158], ["N", 0.8333, 0.1667, 0.5158], ["Ga", 0.0, 0.5, 0.4751], ["Ga", 0.1667, 0.8333, 0.4751], ["Ga", 0.0, 0.0, 0.4751], ["Ga", 0.1667, 0.3333, 0.4751], ["Ga", 0.3333, 0.6667, 0.4751], ["Ga", 0.3333, 0.1667, 0.4751], ["Ga", 0.5, 0.5, 0.4751], ["Ga", 0.6667, 0.8333, 0.4751], ["Ga", 0.5, 0.0, 0.4751], ["Ga", 0.6667, 0.3333, 0.4751], ["Ga", 0.8333, 0.6667, 0.4751], ["Ga", 0.8333, 0.1667, 0.4751], ["N", 0.1667, 0.6667, 0.4618], ["N", 0.3333, 1.0, 0.4618], ["N", 0.1667, 0.1667, 0.4618], ["N", 0.3333, 0.5, 0.4618], ["N", 0.5, 0.8333, 0.4618], ["N", 0.5, 0.3333, 0.4618], ["N", 0.6667, 0.6667, 0.4618], ["N", 0.8333, 1.0, 0.4618], ["N", 0.6667, 0.1667, 0.4618], ["N", 0.8333, 0.5, 0.4618], ["N", 0.0, 0.8333, 0.4618], ["N", 1.0, 0.3333, 0.4618], ["Ga", 0.1667, 0.6667, 0.4212], ["Ga", 0.3333, 1.0, 0.4212], ["Ga", 0.1667, 0.1667, 0.4212], ["Ga", 0.3333, 0.5, 0.4212], ["Ga", 0.5, 0.8333, 0.4212], ["Ga", 0.5, 0.3333, 0.4212], ["Ga", 0.6667, 0.6667, 0.4212], ["Ga", 0.8333, 1.0, 0.4212], ["Ga", 0.6667, 0.1667, 0.4212], ["Ga", 0.8333, 0.5, 0.4212], ["Ga", 0.0, 0.8333, 0.4212], ["Ga", 1.0, 0.3333, 0.4212], ["N", 0.0, 0.5, 0.4079], ["N", 0.1667, 0.8333, 0.4079], ["N", 0.0, 0.0, 0.4079], ["N", 0.1667, 0.3333, 0.4079], ["N", 0.3333, 0.6667, 0.4079], ["N", 0.3333, 0.1667, 0.4079], ["N", 0.5, 0.5, 0.4079], ["N", 0.6667, 0.8333, 0.4079], ["N", 0.5, 0.0, 0.4079], ["N", 0.6667, 0.3333, 0.4079], ["N", 0.8333, 0.6667, 0.4079], ["N", 0.8333, 0.1667, 0.4079], ["Ga", 0.0, 0.5, 0.3672], ["Ga", 0.1667, 0.8333, 0.3672], ["Ga", 0.0, 0.0, 0.3672], ["Ga", 0.1667, 0.3333, 0.3672], ["Ga", 0.3333, 0.6667, 0.3672], ["Ga", 0.3333, 0.1667, 0.3672], ["Ga", 0.5, 0.5, 0.3672], ["Ga", 0.6667, 0.8333, 0.3672], ["Ga", 0.5, 0.0, 0.3672], ["Ga", 0.6667, 0.3333, 0.3672], ["Ga", 0.8333, 0.6667, 0.3672], ["Ga", 0.8333, 0.1667, 0.3672], ["N", 0.1667, 0.6667, 0.3539], ["N", 0.3333, 1.0, 0.3539], ["N", 0.1667, 0.1667, 0.3539], ["N", 0.3333, 0.5, 0.3539], ["N", 0.5, 0.8333, 0.3539], ["N", 0.5, 0.3333, 0.3539], ["N", 0.6667, 0.6667, 0.3539], ["N", 0.8333, 1.0, 0.3539], ["N", 0.6667, 0.1667, 0.3539], ["N", 0.8333, 0.5, 0.3539], ["N", 0.0, 0.8333, 0.3539], ["N", 1.0, 0.3333, 0.3539], ["H", 0.3333, 1.0, 0.3327], ["H", 0.1667, 0.1667, 0.3327], ["H", 0.3333, 0.5, 0.3327], ["H", 0.5, 0.8333, 0.3327], ["H", 0.6667, 0.6667, 0.3327], ["H", 0.6667, 0.1667, 0.3327], ["H", 0.8333, 0.5, 0.3327], ["H", 0.0, 0.8333, 0.3327], ["H", 1.0, 0.3333, 0.3327], ["Ga", 0.0035, 0.5019, 0.9976], ["Ga", 0.1661, 0.8318, 0.9998], ["Ga", 0.9999, 0.9991, 0.0001], ["Ga", 0.1697, 0.3364, 0.0012], ["Ga", 0.3288, 0.6624, 0.0005], ["Ga", 0.3505, 0.162, 0.9936], ["Ga", 0.5046, 0.4991, 0.0007], ["Ga", 0.6636, 0.8245, 0.0011], ["Ga", 0.5078, 0.9981, 0.9993], ["Ga", 0.6725, 0.3363, 0.0012], ["Ga", 0.8358, 0.6642, 0.0032], ["Ga", 0.8349, 0.1702, 0.0011], ["N", 0.1664, 0.6668, 0.0136], ["N", 0.3375, 0.9969, 0.0116], ["N", 0.174, 0.1649, 0.0091], ["N", 0.3403, 0.5023, 0.0138], ["N", 0.4988, 0.8297, 0.0139], ["N", 0.5002, 0.3304, 0.0127], ["N", 0.6689, 0.6618, 0.0153], ["N", 0.8338, 0.9982, 0.0124], ["N", 0.6667, 0.1666, 0.0141], ["N", 0.8401, 0.501, 0.0151], ["N", 0.0014, 0.8365, 0.014], ["N", 0.002, 0.3352, 0.0137], ["Ga", 0.1659, 0.6662, 0.0537], ["Ga", 0.3344, 0.0003, 0.0527], ["Ga", 0.1691, 0.1665, 0.0525], ["Ga", 0.3352, 0.5014, 0.0541], ["Ga", 0.4992, 0.833, 0.054], ["Ga", 0.4995, 0.3324, 0.0533], ["Ga", 0.6665, 0.6656, 0.0549], ["Ga", 0.8333, 0.9998, 0.0537], ["Ga", 0.666, 0.1665, 0.0541], ["Ga", 0.8347, 0.4997, 0.0545], ["Ga", 0.0004, 0.8338, 0.0544], ["Ga", 0.9999, 0.3346, 0.0538], ["N", 0.0, 0.5, 0.0673], ["N", 0.1667, 0.8333, 0.0673], ["N", 0.0, 0.0, 0.0673], ["N", 0.1667, 0.3333, 0.0673], ["N", 0.3333, 0.6667, 0.0673], ["N", 0.3333, 0.1667, 0.0673], ["N", 0.5, 0.5, 0.0673], ["N", 0.6667, 0.8333, 0.0673], ["N", 0.5, 0.0, 0.0673], ["N", 0.6667, 0.3333, 0.0673], ["N", 0.8333, 0.6667, 0.0673], ["N", 0.8333, 0.1667, 0.0673], ["Ga", 0.0, 0.5, 0.1079], ["Ga", 0.1667, 0.8333, 0.1079], ["Ga", 0.0, 0.0, 0.1079], ["Ga", 0.1667, 0.3333, 0.1079], ["Ga", 0.3333, 0.6667, 0.1079], ["Ga", 0.3333, 0.1667, 0.1079], ["Ga", 0.5, 0.5, 0.1079], ["Ga", 0.6667, 0.8333, 0.1079], ["Ga", 0.5, 0.0, 0.1079], ["Ga", 0.6667, 0.3333, 0.1079], ["Ga", 0.8333, 0.6667, 0.1079], ["Ga", 0.8333, 0.1667, 0.1079], ["N", 0.1667, 0.6667, 0.1213], ["N", 0.3333, 1.0, 0.1213], ["N", 0.1667, 0.1667, 0.1213], ["N", 0.3333, 0.5, 0.1213], ["N", 0.5, 0.8333, 0.1213], ["N", 0.5, 0.3333, 0.1213], ["N", 0.6667, 0.6667, 0.1213], ["N", 0.8333, 1.0, 0.1213], ["N", 0.6667, 0.1667, 0.1213], ["N", 0.8333, 0.5, 0.1213], ["N", 0.0, 0.8333, 0.1213], ["N", 1.0, 0.3333, 0.1213], ["Ga", 0.1667, 0.6667, 0.1619], ["Ga", 0.3333, 1.0, 0.1619], ["Ga", 0.1667, 0.1667, 0.1619], ["Ga", 0.3333, 0.5, 0.1619], ["Ga", 0.5, 0.8333, 0.1619], ["Ga", 0.5, 0.3333, 0.1619], ["Ga", 0.6667, 0.6667, 0.1619], ["Ga", 0.8333, 1.0, 0.1619], ["Ga", 0.6667, 0.1667, 0.1619], ["Ga", 0.8333, 0.5, 0.1619], ["Ga", 0.0, 0.8333, 0.1619], ["Ga", 1.0, 0.3333, 0.1619], ["N", 0.0, 0.5, 0.1752], ["N", 0.1667, 0.8333, 0.1752], ["N", 0.0, 0.0, 0.1752], ["N", 0.1667, 0.3333, 0.1752], ["N", 0.3333, 0.6667, 0.1752], ["N", 0.3333, 0.1667, 0.1752], ["N", 0.5, 0.5, 0.1752], ["N", 0.6667, 0.8333, 0.1752], ["N", 0.5, 0.0, 0.1752], ["N", 0.6667, 0.3333, 0.1752], ["N", 0.8333, 0.6667, 0.1752], ["N", 0.8333, 0.1667, 0.1752], ["Ga", 0.0, 0.5, 0.2159], ["Ga", 0.1667, 0.8333, 0.2159], ["Ga", 0.0, 0.0, 0.2159], ["Ga", 0.1667, 0.3333, 0.2159], ["Ga", 0.3333, 0.6667, 0.2159], ["Ga", 0.3333, 0.1667, 0.2159], ["Ga", 0.5, 0.5, 0.2159], ["Ga", 0.6667, 0.8333, 0.2159], ["Ga", 0.5, 0.0, 0.2159], ["Ga", 0.6667, 0.3333, 0.2159], ["Ga", 0.8333, 0.6667, 0.2159], ["Ga", 0.8333, 0.1667, 0.2159], ["N", 0.1667, 0.6667, 0.2292], ["N", 0.3333, 1.0, 0.2292], ["N", 0.1667, 0.1667, 0.2292], ["N", 0.3333, 0.5, 0.2292], ["N", 0.5, 0.8333, 0.2292], ["N", 0.5, 0.3333, 0.2292], ["N", 0.6667, 0.6667, 0.2292], ["N", 0.8333, 1.0, 0.2292], ["N", 0.6667, 0.1667, 0.2292], ["N", 0.8333, 0.5, 0.2292], ["N", 0.0, 0.8333, 0.2292], ["N", 1.0, 0.3333, 0.2292], ["H", 0.3333, 1.0, 0.2504], ["H", 0.1667, 0.1667, 0.2504], ["H", 0.3333, 0.5, 0.2504], ["H", 0.5, 0.8333, 0.2504], ["H", 0.6667, 0.6667, 0.2504], ["H", 0.6667, 0.1667, 0.2504], ["H", 0.8333, 0.5, 0.2504], ["H", 0.0, 0.8333, 0.2504], ["H", 1.0, 0.3333, 0.2504], ["Si", 0.8597, 0.2966, 0.8126], ["Si", 0.0186, 0.0959, 0.7191], ["Al", 0.1613, 0.6082, 0.9373], ["O", 0.4389, 0.6527, 0.845], ["N", 0.0959, 0.5234, 0.6778], ["O", 0.6554, 0.9855, 0.6648], ["O", 0.8978, 0.4952, 0.7152], ["O", 0.8194, 0.6151, 0.8702], ["O", 0.7994, 0.685, 0.6856], ["O", 0.9792, 0.0008, 0.8964], ["N", 0.7642, 0.9895, 0.9237], ["N", 0.3311, 0.5547, 0.7008], ["N", 0.392, 0.1262, 0.8254], ["Al", 0.9575, 0.5874, 0.8009], ["Al", 0.8334, 0.472, 0.8588], ["Al", 0.4837, 0.7995, 0.9506], ["Si", 0.4963, 0.3375, 0.8769], ["O", 0.2764, 0.4219, 0.8184], ["O", 0.9665, 0.6035, 0.7662], ["O", 0.0863, 0.2116, 0.7867], ["Si", 0.8137, 0.9128, 0.8186], ["N", 0.4925, 0.9933, 0.6205], ["Si", 0.4756, 0.3729, 0.64], ["O", 0.6448, 0.8468, 0.8209], ["Si", 0.7057, 0.0872, 0.9422], ["O", 0.7116, 0.3749, 0.9647], ["O", 0.9871, 0.2387, 0.8838], ["O", 0.0586, 0.853, 0.6718], ["Si", 0.1287, 0.2762, 0.8204], ["O", 0.354, 0.3117, 0.7271], ["O", 0.9776, 0.7735, 0.9153], ["O", 0.5421, 0.4965, 0.9602], ["O", 0.6708, 0.8316, 0.8731], ["O", 0.862, 0.4836, 0.6594], ["Al", 0.5753, 0.1916, 0.835], ["Si", 0.6359, 0.9838, 0.6321], ["Si", 0.3955, 0.5552, 0.669], ["O", 0.1033, 0.3368, 0.6393], ["O", 0.8087, 0.5144, 0.9183], ["O", 0.9655, 0.4615, 0.8762], ["O", 0.8614, 0.9508, 0.7862], ["Si", 0.6688, 0.6579, 0.9507], ["N", 0.6161, 0.7634, 0.9646], ["O", 0.9595, 0.9425, 0.953], ["O", 0.6425, 0.1686, 0.9244], ["O", 0.0795, 0.5457, 0.6192], ["Si", 0.2605, 0.1094, 0.8503], ["O", 0.1305, 0.8449, 0.9628], ["O", 0.6203, 0.8219, 0.6194], ["O", 0.1242, 0.0939, 0.6471], ["O", 0.9966, 0.7658, 0.724], ["Al", 0.9919, 0.103, 0.8674], ["Si", 0.6256, 0.6811, 0.6317], ["O", 0.1158, 0.2281, 0.6981], ["N", 0.1538, 0.1761, 0.8435], ["O", 0.3816, 0.1377, 0.7675], ["N", 0.914, 0.8691, 0.6255], ["O", 0.2919, 0.0077, 0.7162], ["O", 0.3496, 0.3803, 0.6608], ["N", 0.2055, 0.9288, 0.6224], ["O", 0.6002, 0.416, 0.6608], ["O", 0.0002, 0.3047, 0.8264], ["Si", 0.8256, 0.6533, 0.9023], ["O", 0.1591, 0.6479, 0.7286], ["O", 0.326, 0.8032, 0.6905], ["N", 0.7044, 0.7002, 0.916], ["O", 0.5448, 0.0492, 0.7089], ["O", 0.067, 0.7251, 0.8206], ["O", 0.9291, 0.9501, 0.7034], ["Si", 0.4778, 0.0835, 0.9376], ["Si", 0.2309, 0.6382, 0.6998], ["Si", 0.3856, 0.9698, 0.697], ["O", 0.5464, 0.3807, 0.9076], ["O", 0.8918, 0.8203, 0.8265], ["Si", 0.9192, 0.4379, 0.6855], ["O", 0.8753, 0.0381, 0.8401], ["Si", 0.0673, 0.4044, 0.8847], ["O", 0.8257, 0.1777, 0.9639], ["O", 0.6271, 0.3281, 0.8596], ["N", 0.1368, 0.9726, 0.7972], ["Al", 0.0338, 0.0285, 0.7772], ["O", 0.0404, 0.184, 0.9385], ["N", 0.8296, 0.6652, 0.9626], ["O", 0.7038, 0.1675, 0.8207], ["O", 0.7783, 0.0996, 0.6182], ["O", 0.3121, 0.5913, 0.6451], ["O", 0.1214, 0.4397, 0.9185], ["Si", 0.3739, 0.0331, 0.6344], ["N", 0.5353, 0.9852, 0.9595], ["O", 0.1515, 0.9416, 0.853], ["Al", 0.7671, 0.5648, 0.6599], ["Si", 0.8407, 0.5068, 0.9507], ["N", 0.8505, 0.4398, 0.8212], ["Al", 0.6898, 0.1117, 0.689], ["Al", 0.1569, 0.2467, 0.6613], ["O", 0.1414, 0.3899, 0.7463], ["Si", 0.9377, 0.0334, 0.9262], ["N", 0.7999, 0.7132, 0.6247], ["Al", 0.45, 0.3394, 0.9379], ["Si", 0.0732, 0.9305, 0.6422], ["Si", 0.345, 0.4896, 0.849], ["Al", 0.2603, 0.3931, 0.7217], ["O", 0.3625, 0.1785, 0.8765], ["O", 0.1881, 0.4077, 0.9668], ["O", 0.3123, 0.6865, 0.9616], ["O", 0.3049, 0.3459, 0.9258], ["O", 0.3886, 0.9846, 0.9125], ["Si", 0.3087, 0.0722, 0.7955], ["O", 0.8396, 0.2677, 0.688], ["O", 0.2264, 0.7035, 0.9073], ["Si", 0.9431, 0.8102, 0.6966], ["N", 0.4166, 0.1765, 0.9559], ["Si", 0.011, 0.2697, 0.7624], ["Si", 0.5552, 0.8128, 0.8498], ["Si", 0.0044, 0.6285, 0.7341], ["Al", 0.307, 0.1443, 0.7358], ["Si", 0.1378, 0.4983, 0.6447], ["N", 0.5202, 0.5147, 0.6186], ["O", 0.2166, 0.4638, 0.8687], ["O", 0.4476, 0.4322, 0.8597], ["Si", 0.9874, 0.8093, 0.9479], ["O", 0.4711, 0.8884, 0.8619], ["N", 0.0018, 0.5408, 0.9591], ["Si", 0.1675, 0.3401, 0.9368], ["O", 0.3936, 0.0473, 0.6672], ["O", 0.4013, 0.2097, 0.6253], ["O", 0.8991, 0.295, 0.7788], ["O", 0.9294, 0.1406, 0.7396], ["O", 0.5033, 0.7949, 0.9139], ["Si", 0.6659, 0.8303, 0.9064], ["Si", 0.0552, 0.8608, 0.826], ["O", 0.1144, 0.073, 0.7429], ["O", 0.5614, 0.6603, 0.6632], ["Al", 0.3782, 0.8417, 0.895]]}, "definitions": "The barrier for holes is the channel's valence edge less the insulator's, and that for electrons is the insulator's conduction edge less the channel's. By our own rule, the glass's valence edge passes over one filled level for every 20 anions, which in oxides usually puts it 0.2 to 0.7 eV under the highest, and with nitrogen can put it further. Its conduction edge passes over up to as many empty levels that are spread over fewer than ten atoms.", "run_times": ["r²SCAN and HSE06 on the channel's crystal (4 atoms): 11 s on 16 vCPUs (Intel Xeon).", "melt, quench and vibrations of the glass with PET-MAD, 6 runs (118 atoms): 1,729 to 2,228 s each on 4 vCPUs (AMD EPYC).", "r²SCAN relaxation of the glass in the DFT code, 6 runs (118 atoms): 76 to 259 s each on 16 vCPUs (AMD EPYC, Intel Xeon).", "levels of the glass in the DFT code, once with HSE06 and twice with dielectric-dependent PBE0, 6 runs (118 atoms): 146 to 494 s each on 16 vCPUs (AMD EPYC, Intel Xeon).", "melt and quench of the insulator on the channel with PET-MAD, 10 runs (302 atoms): 1,035 to 1,381 s each on 16 vCPUs (AMD EPYC, Intel Xeon).", "r²SCAN relaxation of the stack in the DFT code, 10 runs (392 atoms): 375 to 962 s each on 16 vCPUs (AMD EPYC, Intel Xeon)."]}